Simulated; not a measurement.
{"formula": "NaB(OH)4", "space_group": "P2_12_12_1", "property": "effective masses", "method": {"name": "r²SCAN without spin–orbit coupling or phonons, as the bare bands' conductivity masses, averaged over each edge's carriers at 300 K", "program": "The DFT code and BoltzTraP2 26.3.1", "known_error": "We have no test on bands as narrow as its holes', whose masses depend strongly on the functional, and whose real carriers often hop as small polarons, while in our tests the electrons' masses of 12 semiconductors were 8% off HSE06's."}, "notes": ["A carrier's mass is the harmonic mean over directions.", "The distance to the next band is the least at one k-point, among the states within 0.1 eV of the edge.", "Coordinates of k are in the reciprocal axes of the conventional cell.", "The remaining notes are on the crystal's structure and ground state.", "The gap in r²SCAN is typically 20 to 30% too narrow, by our tests."], "structure": {"cell": {"a": 5.328, "b": 6.484, "c": 9.432}, "sites": [["Na", "4a", 0.0433, 0.2206, 0.2286], ["H", "4a", 0.0053, 0.7311, 0.7836], ["H", "4a", 0.1578, 0.2174, 0.9377], ["H", "4a", 0.1799, 0.8985, 1.0018], ["H", "4a", 0.2166, 0.445, 0.5932], ["B", "4a", 0.0234, 0.5092, 0.9399], ["O", "4a", 0.1025, 0.7009, 0.8699], ["O", "4a", 0.1089, 0.5157, 0.0893], ["O", "4a", 0.1341, 0.3279, 0.8681], ["O", "4a", 0.2467, 0.0108, 0.0599]], "relaxed_in": "r²SCAN", "starting_structure": "a calculated one from the Open Quantum Materials Database"}, "values": {"electron_mass_mₑ": 0.54, "electron_masses_by_direction_mₑ": {"along b": 0.53, "along a": 0.53, "along c": 0.57}, "electron_density_of_states_mass_mₑ": 0.54, "effective_density_of_conduction_states_at_300_K_per_cm3": 9.9e+18, "conduction_bottom_at": "Γ", "distance_to_the_next_conduction_band_eV": 1.38, "hole_mass_mₑ": 12, "hole_masses_by_direction_mₑ": {"along b": 11, "along c": 12, "along a": 13}, "hole_density_of_states_mass_mₑ": 17, "effective_density_of_valence_states_at_300_K_per_cm3": 1.8e+21, "valence_top_at": "near k = (0.31, 0.03, 0.39)", "distance_to_the_next_valence_band_eV": 0.0}, "ground_state": {"method": "r²SCAN", "program": "dft", "energy_above_hull_meV_per_atom": 0, "magnetic_order": "none"}, "run_times": {"this_property": ["r²SCAN single point with band energies, 5 runs (40 atoms, 36 k-points): from 13 s (bands at 42 k-points) to 66 s (bands at 320 k-points) on 16 vCPUs (AMD EPYC), summing to 3.2 min.", "r²SCAN single point with band energies (40 atoms, 36 k-points, bands at 1 k-point): 17 s on 4 vCPUs (AMD EPYC).", "BoltzTraP2, band interpolation and Boltzmann transport (40 atoms, 11 bands, 381 irreducible k-points): 6 s on 4 vCPUs (AMD EPYC).", "Together these used 52 vCPU-minutes."]}}